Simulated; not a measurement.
{"formula": "Rb6AgCl5", "space_group": "C2/m", "property": "Bader charges", "method": {"name": "r²SCAN+rVV10, with Bader's analysis of the density", "program": "our DFT code", "known_error": "In our tests on over 100 crystals, our DFT code's and VASP's mean charges of an element differed by 0.01 e in the median, and by about 0.3 e at most, in perchlorates, where our DFT code's match a calculation with all the electrons."}, "notes": ["A Bader charge is not an oxidation state: in a salt it's usually smaller, and in an alloy it also counts how the atoms share the space.", "Our own script averages the atoms' charges, and gives any maximum of the density on a bond between two like atoms of a non-metal or metalloid to those atoms.", "The remaining notes are on the crystal's structure and ground state.", "r²SCAN+rVV10 puts Cu's and Ag's filled d levels too high, so such a compound's gap is typically 1 to 2 eV too narrow, and can close."], "values": {"mean_charges_e": {"Rb": 0.83, "Ag": -0.7, "Cl": -0.86}, "mean_basin_volumes_Å3": {"Rb": 29.5, "Ag": 51.9, "Cl": 40.8}}, "structure": {"cell": {"a": 8.132, "b": 14.079, "c": 8.125, "beta": 109.52}, "sites": [["Rb", "4i", 0.2607, 0, 0.7433], ["Rb", "8j", 0.2409, 0.3266, 0.7435], ["Ag", "2a", 0, 0, 0], ["Cl", "2d", 0, 0.5, 0.5], ["Cl", "4g", 0, 0.3329, 0], ["Cl", "4h", 0, 0.1631, 0.5]], "relaxed_in": "r²SCAN+rVV10", "starting_structure": "a calculated one from the Alexandria database"}, "ground_state": {"method": "r²SCAN+rVV10", "program": "our DFT code", "energy_above_hull_meV_per_atom": 65, "magnetic_order": "none"}, "run_times": {"this_property": ["Our DFT code, r²SCAN+rVV10 single point with Bader charges (12 atoms, 100 k-points): 19 s on 16 vCPUs (Intel Xeon)."]}}